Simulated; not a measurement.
{"formula": "Cu3N", "space_group": "Pm-3m", "property": "the optical frequencies, with the atoms that move in each", "method": {"name": "lattice dynamics at Γ, starting from the crystal as relaxed in r²SCANh", "program": "our DFT code", "run_in": "r²SCANh", "as_run": ["Our DFT code calculated the vibrations at Γ by perturbation theory in r²SCANh, for the relaxed crystal."], "in_general": "The harmonic frequencies at the zone centre of the primitive cell are calculated in the ground state's own method and magnetic order, for a metal or an insulator. They leave out the longitudinal shift, anharmonicity and the rest of the zone, so they can't show that a crystal is stable. Against 15 or more crystals' measurements, r²SCAN's and HSE06's highest frequency was typically 2 or 3% off, more if soft. Our DFT code gives the force constants, or VASP the forces on displaced atoms, from which our own scripts take them. The scripts impose the crystal's symmetry and the acoustic sum rule, and find the modes."}, "notes": ["Our DFT code calculated the vibrations at Γ by perturbation theory in r²SCANh, for the relaxed crystal."], "structure": {"cell": {"a": 3.792}, "sites": [["Cu", "3c", 0, 0.5, 0.5], ["N", "1b", 0.5, 0.5, 0.5]], "relaxed_in": "r²SCANh", "starting_structure": "a measured one from the Crystallography Open Database"}, "values": {"lowest_optical_vibration_at_Γ_in_cm⁻¹": 100, "highest_vibration_at_Γ_without_the_longitudinal_shift_in_cm⁻¹": 675}, "notes_on_the_results": {"notes": ["Optical vibrations at Γ in cm⁻¹, each with the element that has the largest share of its kinetic energy: 100 (×3, 100% Cu), 169 (×3, 90% Cu), 675 (×3, 83% N). In a polar crystal these are the transverse frequencies.", "Each element's frequency in cm⁻¹, if one of its atoms moved in every primitive cell, all in step, with the other atoms held, as a root mean square over sites and directions: Cu 193 and N 618. That leaves out the forces between an atom and its own copies, the nearest 3.8 Å away, so an atom that moved alone could be far faster. The root mean square of all the frequencies at Γ, with the three acoustic ones as zero, is 351 cm⁻¹."]}, "run_times": {"this_calculation": ["Our DFT code, r²SCANh DFPT Γ-point phonons with their ground state (4 atoms, 500 k-points): 2.1 min on 16 vCPUs (AMD EPYC)."]}}